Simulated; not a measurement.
{"reaction": "TeMe(OMe) → TeMe + OMe", "what": "Loss of OMe from methoxo(methyl)tellurium as a radical, in the gas", "ligands": {"Me": "methyl", "OMe": "methoxo"}, "about": "Each species is calculated as one uncharged molecule in vacuum, in its lowest form found, whatever its form in a real solid, liquid or vapour. Molecules are chosen to fill series, and some have never been made.", "series": ["Loss of OMe from MMe(OMe) as a radical, in the gas", "Loss of X from TeMeX as a radical, in the gas", "Loss of OMe from Te(OMe)Z as a radical, in the gas"], "method": {"program": "The DFT code, in Gaussian basis sets, with all electrons and scalar relativity (X2C).", "structures": "Shapes, conformers and spins were searched with the learned potential OrbMol-v2. The lowest few of each spin were then relaxed in PBE0-D3(BJ), which also gave the harmonic vibrations. That used x2c-TZVPPall on C and H, and the energies' basis on other atoms.", "energies": "Single points on those structures, each with a search for lower electronic states, in x2c-TZVPPall (quadruple zeta from K on) with added diffuse functions, and with no counterpoise correction. Open shells are unrestricted, and so is a singlet where that lowers it. Each species has the spin that is lowest in ωB97M-V, which is the main method. ωB97M(2) is a double hybrid.", "CCSD(T)": "On restricted Hartree–Fock orbitals, in x2c-TZVPPall, plus MP2's change on going to x2c-QZVPPall with added diffuse functions. Hf to Hg instead have cc-pwCVTZ-PP and cc-pwCVQZ-PP, with core potentials. The valence is correlated, with any shells just under it, and the rest is frozen. It isn't extrapolated to a complete basis.", "thermal_terms": "An ideal gas at 1 bar, of rigid rotors with PBE0-D3(BJ)'s unscaled harmonic vibrations. The entropy of modes under about 100 cm⁻¹ is damped by Grimme's formula. Only one conformer counts, so entropies and free energies of floppy molecules are rough. All the methods share these terms, and the spin–orbit shift.", "charges_and_bond_orders": "Intrinsic charges and spin populations come from the DFT code's own form of intrinsic atomic orbitals, and bond orders are Wiberg–Mayer indices in similar orbitals.", "spin_orbit_coupling": "Its shift is that of self-consistent two-component PBE0, in a triple-zeta basis with spin–orbit core potentials on heavy atoms. A light degenerate radical has its first-order lowering instead, and a free F, Cl or Br atom has its hydride's shift plus that lowering (an atom's from the DFT code's built-in PBE atom)."}, "check_against_measurements": "This reaction counts as unchecked, as the check had too few cases like it. On 36 measured main-group bond enthalpies (nearly all to H, halogens or alkyls, and none of them to Ga or In), ωB97M-V is off by a mean of 10 kJ/mol (3.1%), and passes the marks that were set beforehand.", "check_of_the_search": "Of 139 random reactions that were searched again, with 2.5 times the effort and other random starts, 0 of 263 species and 2 of 32 saddles came out over 4 kJ/mol lower. The largest fall in a barrier was 41 kJ/mol (13%). The reaction enthalpies moved by a mean of 0.1 kJ/mol (0.04%). That leaves out 1 whose repeat hadn't ended.", "doubts": ["TeMe has a degenerate ground state, whose spin–orbit lowering (about 22 kJ/mol to first order) is treated only roughly, and may be missed in part or wholly. Every method shares that error."], "products_less_reactants": {"enthalpy_at_298_K_kJ_per_mol": {"ωB97M-V": 201.3, "PBE0-D3(BJ)": 194.2, "r²SCAN-D4": 189.8, "ωB97M(2)": 214.6, "CCSD(T)": 213.2}, "agreement": "The 5 values agree on its sign. They span 25 kJ/mol, or 12% of ωB97M-V's.", "its_parts_kJ_per_mol": {"ωB97M-V electronic energy": 239.9, "spin–orbit shift": -23.1, "PBE0-D3(BJ) zero-point energy": -18.1, "heating to 298 K": 2.6}, "PBE0-D3(BJ)_entropy_at_298_K_J_per_mol_K": 146, "ωB97M-V_Gibbs_energy_at_1_bar_kJ_per_mol": {"298 K": 158, "500 K": 127, "700 K": 96}, "D3(BJ)_dispersion's_part_of_PBE0's_value_kJ_per_mol": 7.7}, "the_broken_bond_in_PBE0-D3(BJ)": {"ligand": "OMe", "distances_Å": {"Te–O": 1.962}, "bond_order": 0.81, "relaxed_force_constant_N_per_m": 312, "ligand's_intrinsic_charge_e": -0.43, "ligand's_Bader_charge_e": -0.57, "electronic_energy_to_part_the_unrelaxed_fragments_kJ_per_mol": 238, "their_relaxation_afterwards_kJ_per_mol": {"the rest": 0, "the ligand": -6}}, "ceilings_on_the_rate": {"method": "A rough ceiling, as no path was searched: the equilibrium constant, times the rate at which the two products would rejoin if every collision of hard spheres 5 Å across did so, and at most kT/h. A barrier to rejoining, a change of spin or the need to line up makes the real rate lower, perhaps by powers of ten. It's the forward rate alone, in the high-pressure limit, so a small molecule at a reactor's pressure can be far slower, and a surface far faster. The rates aren't checked against measurements, and an error of 10 kJ/mol changes one 8-fold at 300 °C. The methods share their entropies, whose error can be tenfold too, and isn't in the spread.", "200 °C": {"log10_of_the_rate_per_s": {"ωB97M-V": -4.6, "PBE0-D3(BJ)": -3.8, "r²SCAN-D4": -3.3, "ωB97M(2)": -6.1, "CCSD(T)": -5.9}, "spread_across_methods_in_powers_of_ten": 2.7, "in_ωB97M-V": {"set_by": "the products' parting", "ΔH_kJ_per_mol": 201, "log10_of_the_prefactor_of_exp(−ΔH/RT)_per_s": 17.5}}, "300 °C": {"log10_of_the_rate_per_s": {"ωB97M-V": -0.7, "PBE0-D3(BJ)": -0.1, "r²SCAN-D4": 0.3, "ωB97M(2)": -1.9, "CCSD(T)": -1.8}, "spread_across_methods_in_powers_of_ten": 2.3, "in_ωB97M-V": {"set_by": "the products' parting", "ΔH_kJ_per_mol": 200, "log10_of_the_prefactor_of_exp(−ΔH/RT)_per_s": 17.5}}, "400 °C": {"log10_of_the_rate_per_s": {"ωB97M-V": 2.0, "PBE0-D3(BJ)": 2.6, "r²SCAN-D4": 2.9, "ωB97M(2)": 1.0, "CCSD(T)": 1.1}, "spread_across_methods_in_powers_of_ten": 1.9, "in_ωB97M-V": {"set_by": "the products' parting", "ΔH_kJ_per_mol": 199, "log10_of_the_prefactor_of_exp(−ΔH/RT)_per_s": 17.4}}}, "species": [{"species": "TeMe(OMe)", "name": "methoxo(methyl)tellurium", "formula": "C2H6OTe", "spin": "singlet", "starts_relaxed": {"by the learned potential": 24, "by DFT, until clearly higher": 1}, "in_PBE0-D3(BJ)": {"bonds_to_the_centre": [{"ligand": "Me", "count": 1, "distances_Å": {"Te–C": 2.128}, "bond_order": 0.98, "relaxed_force_constant_N_per_m": 221, "ligand's_intrinsic_charge_e": -0.15}, {"ligand": "OMe", "count": 1, "distances_Å": {"Te–O": 1.962}, "bond_order": 0.81, "relaxed_force_constant_N_per_m": 312, "ligand's_intrinsic_charge_e": -0.43}], "angles_degrees": {"C–Te–O": [96]}, "centre's_charge_e": {"intrinsic": 0.58, "Bader": 0.78}, "dipole_moment_D": 1.72, "highest_filled_level_eV": -5.93, "orbital_gap_eV": 4.56, "zero_point_energy_kJ_per_mol": 204.6, "entropy_at_298_K_J_per_mol_K": 350, "strongest_harmonic_infrared_bands_[cm⁻¹,km/mol]": [[571, 40], [1084, 128], [3007, 62], [3071, 45], [3105, 22]], "atoms_Å": "Te 0.000 0.000 0.000; C 2.078 -0.438 0.134; H 2.247 -1.463 -0.185; H 2.586 0.248 -0.545; H 2.438 -0.276 1.147; C -0.481 -1.201 2.579; O -0.580 -1.446 1.192; H -1.074 -0.334 2.887; H 0.556 -1.043 2.895; H -0.864 -2.090 3.085"}}, {"species": "TeMe", "name": "methyltellurium", "formula": "CH3Te", "spin": "doublet", "⟨S²⟩_in_ωB97M-V": 0.753, "starts_relaxed": {"by the learned potential": 16, "by DFT, until clearly higher": 3}, "in_PBE0-D3(BJ)": {"bonds_to_the_centre": [{"ligand": "Me", "count": 1, "distances_Å": {"Te–C": 2.135}, "bond_order": 1.03, "relaxed_force_constant_N_per_m": 219, "ligand's_intrinsic_charge_e": -0.12}], "centre's_charge_e": {"intrinsic": 0.12, "Bader": 0.19}, "centre's_intrinsic_spin_population": 1.0, "dipole_moment_D": 1.29, "highest_filled_level_eV": -5.91, "orbital_gap_eV": 2.19, "zero_point_energy_kJ_per_mol": 91.1, "entropy_at_298_K_J_per_mol_K": 263, "strongest_harmonic_infrared_bands_[cm⁻¹,km/mol]": [[441, 16], [544, 4], [1250, 7], [1456, 10], [3070, 5]], "atoms_Å": "Te 0.000 0.000 0.000; C -0.967 1.304 1.387; H -1.546 2.053 0.854; H -0.231 1.764 2.041; H -1.639 0.683 1.980"}}, {"species": "OMe", "name": "methoxyl radical", "formula": "CH3O", "smiles": "C[O]", "spin": "doublet", "⟨S²⟩_in_ωB97M-V": 0.754}], "run_times": ["search over shapes, conformers and spins, with the learned potential OrbMol-v2, 3 runs (5 to 10 atoms): 16 to 47 s each on 4 vCPUs (AMD EPYC).", "PBE0-D3(BJ) relaxations and vibrations, in the DFT code, 3 runs (5 to 10 atoms): 26 to 118 s each on 4 vCPUs (AMD EPYC).", "single points in four functionals, with PBE0's charges and bond orders, in the DFT code, 3 runs (5 to 10 atoms): 17 to 97 s each on 4 vCPUs (AMD EPYC).", "PBE0 single points without and with spin–orbit coupling, in the DFT code, 3 runs (5 to 10 atoms): 7 to 15 s each on 4 vCPUs (AMD EPYC).", "CCSD(T) in a triple-zeta basis, and MP2 in a quadruple-zeta one, in the DFT code (10 atoms): 21 s on 16 vCPUs (AMD EPYC).", "CCSD(T) in a triple-zeta basis, and MP2 in a quadruple-zeta one, in the DFT code (5 atoms): 40 s on 8 vCPUs (AMD EPYC).", "CCSD(T) in a triple-zeta basis, and MP2 in a quadruple-zeta one, in the DFT code (5 atoms): 16 s on 4 vCPUs (AMD EPYC).", "PBE0-D3(BJ) single points of the two unrelaxed fragments, in the DFT code (5 atoms): 8 s on 4 vCPUs (AMD EPYC)."]}